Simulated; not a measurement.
{"formula": "K3SbO4", "space_group": "P2/c", "property": "spin–orbit splittings at the band edges", "method": {"name": "r²SCAN with spin–orbit coupling", "program": "dft", "known_error": "In our tests on 11 semiconductors with no atom heavier than tellurium, r²SCAN's split-off energies were typically 5% under the measured ones (in Carrier and Wei, arXiv:cond-mat/0403409), while its gaps are usually too narrow, and its spin splittings have had only one test against measurement (Sakano et al., arXiv:1205.3005)."}, "notes": ["The bands, and so the gap, were made self-consistent with spin–orbit coupling, with no atom moved.", "The crystal has an inversion, which with time reversal keeps every level twofold, so no band's spins are split.", "Coordinates of k are in the reciprocal axes of the conventional cell.", "The remaining notes are on the crystal's structure and ground state.", "A real form can lie above another if it is made at high pressure or temperature. DFT can also misrank two forms, as r²SCAN puts rutile above anatase, and hcp Co above bcc.", "The gap in r²SCAN is typically 20 to 30% too narrow, by our tests."], "caution": "The crystal's structure or ground state is in some doubt; see the notes after the results.", "values": {"r²SCAN_gap_without_the_coupling_eV": 2.68, "r²SCAN_gap_with_the_coupling_eV": 2.69, "valence_top_at": "near k = (0.26, 0.5, 0.22)", "conduction_bottom_at": "Γ", "valence_spin_splitting_meV": 0, "valence_spin_splitting_coefficient_α_eV_Å": 0, "conduction_spin_splitting_meV": 0, "conduction_spin_splitting_coefficient_α_eV_Å": 0}, "structure": {"cell": {"a": 6.543, "b": 7.357, "c": 5.671, "beta": 108.36}, "sites": [["K", "2e", 0, 0.1058, 0.25], ["K", "2e", 0, 0.6173, 0.25], ["K", "2f", 0.5, 0.3904, 0.25], ["Sb", "2f", 0.5, 0.8863, 0.25], ["O", "4g", 0.2914, 0.2958, 0.5705], ["O", "4g", 0.3322, 0.0877, 0.0071]], "relaxed_in": "r²SCAN", "starting_structure": "a calculated one from the Materials Project"}, "ground_state": {"method": "r²SCAN", "program": "dft", "energy_above_hull_meV_per_atom": 37, "magnetic_order": "none"}, "notes_on_the_results": {"notes": ["Without the coupling, neither edge is a threefold level that lies clear of the other bands, so no split-off energy is given.", "The remaining notes are on the crystal's structure and ground state.", "The crystal lies 37 meV per atom above another structure of this formula, one built by analogy with a form of K₃BiO₄, in space group P-1."]}, "run_times": {"this_property": ["r²SCAN+SOC single point with band energies (16 atoms, 40 k-points, with a search for the band edges over many further k-points): 19 s on 16 vCPUs (AMD EPYC)."]}}